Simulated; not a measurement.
{"material": "amorphous W₅₀B₃₈Nb₁₂", "nominal_atomic_percent": {"B": 38.0, "Nb": 12.0, "W": 50.0}, "how_its_cells_were_made": "The learned potential PET-MAD-S 1.6 cooled 6 melts of about 100 atoms (starting temperature 4500 K) at 120 K/ps, with its pressure corrected to DFT's, to 45% of their starting temperature, and then to 300 K in a few ps. VASP, in r²SCAN at one k-point, without spin, then relaxed each glass's atoms and volume at 0 K. So fast a quench leaves more disorder than a real glass has, and the composition may really crystallise or unmix.", "cell": "Number 4 of 6. One cell's values scatter about the glass's.", "atoms_in_the_cell": {"B": 38, "Nb": 12, "W": 50}, "structure": {"method": "A learned potential's quench, relaxed in r²SCAN by VASP.", "cubic_cell_side_angstrom": 10.784, "positions_angstrom": {"B": [[6.19, 8.25, 4.39], [7.96, 3.2, 9.77], [6.52, 2.95, 1.07], [7.65, 10.08, 1.55], [4.34, 5.25, 1.0], [8.78, 2.5, 8.33], [1.44, 3.1, 8.65], [7.43, 0.4, 0.17], [10.15, 2.6, 2.64], [3.82, 1.23, 3.08], [10.16, 5.54, 8.44], [0.6, 5.4, 5.52], [0.07, 4.19, 2.16], [7.63, 5.07, 5.79], [4.09, 3.06, 7.08], [0.38, 0.1, 5.87], [0.82, 1.96, 5.83], [4.31, 3.56, 8.66], [6.83, 3.15, 2.75], [7.68, 0.59, 5.81], [2.37, 9.31, 4.96], [1.91, 0.81, 6.58], [0.95, 3.91, 0.47], [6.22, 6.54, 8.76], [6.97, 2.87, 8.41], [4.18, 8.8, 1.5], [9.47, 8.05, 4.53], [2.0, 7.08, 7.76], [3.2, 5.88, 10.64], [0.57, 5.97, 7.25], [8.68, 5.99, 2.01], [9.74, 10.02, 8.6], [5.17, 10.72, 8.32], [0.8, 9.01, 1.69], [3.54, 1.52, 0.7], [4.49, 5.72, 5.65], [0.7, 7.3, 1.7], [10.58, 2.58, 0.91]], "Nb": [[4.67, 6.66, 3.18], [4.48, 9.7, 3.76], [2.19, 7.89, 10.73], [8.7, 4.09, 3.85], [9.63, 1.37, 4.63], [4.52, 3.34, 2.19], [2.48, 4.64, 6.84], [9.33, 9.54, 6.37], [5.49, 1.7, 10.01], [5.47, 0.35, 1.61], [1.62, 9.53, 7.74], [10.43, 3.74, 6.87]], "W": [[9.35, 8.2, 2.06], [4.61, 8.49, 8.23], [3.99, 6.03, 8.55], [5.06, 7.12, 0.01], [5.89, 4.35, 4.53], [7.95, 2.82, 6.31], [7.73, 6.81, 10.61], [7.68, 8.28, 8.16], [10.47, 7.73, 8.63], [1.42, 5.36, 9.29], [6.27, 6.91, 6.39], [2.5, 10.47, 1.77], [9.29, 6.54, 6.35], [8.15, 1.46, 2.07], [8.6, 3.92, 0.96], [2.74, 5.21, 4.26], [9.38, 1.18, 10.27], [6.27, 9.65, 6.16], [2.0, 5.42, 1.69], [1.84, 2.47, 2.15], [6.47, 8.29, 2.02], [1.43, 1.57, 10.43], [10.6, 0.38, 1.93], [3.2, 3.62, 10.48], [3.58, 7.71, 5.9], [1.9, 0.67, 4.29], [6.15, 9.54, 10.22], [2.32, 7.95, 3.13], [0.78, 3.53, 4.31], [0.24, 9.49, 3.93], [7.75, 6.71, 4.03], [6.54, 5.28, 1.92], [8.06, 5.1, 8.35], [3.11, 1.6, 8.25], [3.55, 10.34, 10.14], [5.98, 4.4, 10.13], [10.27, 6.21, 0.19], [0.56, 9.94, 10.31], [8.72, 9.29, 10.52], [3.52, 2.51, 5.06], [0.94, 7.57, 5.73], [5.75, 4.45, 7.21], [10.25, 3.59, 9.63], [3.84, 10.55, 6.29], [5.68, 1.62, 6.8], [7.67, 0.43, 8.3], [6.06, 1.48, 4.2], [10.68, 6.21, 3.5], [7.85, 9.9, 3.79], [0.03, 1.19, 7.83]]}}, "density": {"method": "The volume that VASP's r²SCAN gave after the learned potential's quench.", "known_error": "Against 31 measured amorphous metals it was 3% high on average, and its root-mean-square error in a change was 9%.", "g_per_cm3": 14.2}, "resistivity": {"method": "Calculated by the Kubo–Greenwood formula, in r²SCAN without spin, by our plane-wave PAW DFT code, at 500 eV on a shifted 3×3×3 mesh. The formula's delta function is broadened to a half-width of 0.1 eV at 1/e of its height. The conductivity is averaged over the axes. The structure is VASP's relaxed one, with no thermal motion, so the temperature enters only by the Fermi function. Spin–orbit coupling, localisation beyond the cell, and a real sample's impurities, voids and surfaces are left out.", "known_error": "It narrowly missed our bar on 93 measured amorphous metals with under 40% of Mn, Fe and Co. It was about 10% low on average, and the root-mean-square error of the logarithm was 26% (32% among films), against 53% for one constant. By a split made afterwards, the 71 that are based on transition metals give 21% against 28%, with 83% of clearly different pairs in the right order, where our bar is 85%. All ten that measure over 300 µΩ cm came out at 0.4 to 0.7 of that. Only one of the 93 held nitrogen, and none was a boride or phosphide of an early transition metal.", "at_300_k_microohm_cm": 168.0, "at_other_broadenings_microohm_cm": {"0.05 eV": 186.0, "0.2 eV": 165.0, "0.4 eV": 159.0}, "notes_on_the_results": {"cautions": ["Among the checked alloys that were calculated at 100 to 200 µΩ cm, one constant did as well as this method (22%), so a small difference from another such alloy may not be real."]}}, "density_of_states": {"method": "Our sums over the same levels, in r²SCAN without spin, by our plane-wave PAW DFT code, each broadened by exp(−x²/s²) with s = 0.15 eV, and counting both spins.", "known_error": "It wasn't checked against measurements. A measured Sommerfeld coefficient is larger than the bare one, by the electrons' coupling to vibrations and spins.", "at_the_fermi_level_per_ev_and_atom": 0.41}, "run_times": ["r²SCAN ground state and Kubo–Greenwood sums in our DFT code (100 atoms): 144 s on 16 vCPUs (AMD EPYC)."]}